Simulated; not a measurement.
{"formula": "Ru6Ga5Ge", "space_group": "Cmmm", "property": "optical response and colour of a metal", "method": {"name": "r²SCAN", "program": "dft", "known_error": "In our tests on 21 metals, its reflectance near 633 nm missed the measured one by 4 percentage points in the median, but by 19 to 28 in copper, TiN and AuAl₂, and in an earlier test by 38 in VN."}, "notes": ["The spectrum is that of independent particles, without local fields or spin–orbit coupling. The free electrons' damping isn't calculated, but taken as 0.1 eV. The transitions between bands are smeared by 0.1 eV, and their lifetimes, which would smooth peaks and dips, are left out.", "A reflectance is a flat surface's at normal incidence, and the colour is that of its mirror reflection in daylight. They and ε are means over polarisations. The film is free-standing and has that mean ε, and the sunlight is AM1.5G. The sphere is far smaller than the wavelength, and a value for a range is a mean over photon energy. The dip is the lowest clear local minimum from 390 to 750 nm, and its place is only rough.", "The lowest plasmon is taken as the first energy at which ε₁ rises through zero with an ε₂ under 2, or under 5 if that zero is sharp. The strongest peak of energy loss can lie far higher."], "structure": {"cell": {"a": 4.239, "b": 12.725, "c": 5.997}, "sites": [["Ru", "4k", 0, 0, 0.2571], ["Ru", "8n", 0, 0.336, 0.2503], ["Ga", "2b", 0.5, 0, 0], ["Ga", "4i", 0, 0.1665, 0], ["Ga", "4j", 0, 0.1707, 0.5], ["Ge", "2c", 0.5, 0, 0.5]], "relaxed_in": "r²SCAN", "starting_structure": "a calculated one from the Alexandria database"}, "values": {"unscreened_plasma_energy_of_free_electrons_eV": 6.62, "least_unscreened_plasma_energy_over_polarisations_eV": 6.09, "polarisation_of_plasmon_and_onset": "along c", "lowest_plasmon_eV": 1.84, "interband_onset_eV": null, "width_of_clear_window_above_plasmon_eV": 0.0, "reflectance_percent": {"450 nm": 46, "550 nm": 36, "633 nm": 24, "650 nm": 24}, "permittivity_at_633_nm": {"ε1": 2.9, "ε2": 5.1}, "dip_in_reflectance": {"wavelength_nm": 640, "reflectance_percent": 24}, "interband_ε2": {"0.5 eV": 32, "0.75 eV": 10, "1 eV": 4.8, "1.25 eV": 2.7, "1.5 eV": 2.1, "2 eV": 5.0, "3 eV": 12, "5 eV": 5.8}, "colour_CIELAB": {"L*": 66, "a*": -7, "b*": -13, "C*": 15}, "sunlight_absorbed_by_an_opaque_piece_percent": 37, "daylight_through_a_10_nm_film_percent": 42, "width_of_hyperbolic_range_eV": 0.0, "absorption_of_a_small_sphere_in_water_um2_per_um3": {"400 to 700 nm": 17, "700 to 1350 nm": 11}, "mean_interband_ε2_from_800_to_2500_nm": 7.6}, "ground_state": {"method": "r²SCAN", "program": "dft", "energy_above_hull_meV_per_atom": 0, "magnetic_order": "none"}, "notes_on_the_results": {"notes": ["The free electrons' plasma energy is 6.62 eV (6.7 along a, 6.1 along b and 7.0 along c). The plasmon is given for light polarised along c, where the crystal conducts best. With the transitions between bands, the lowest plasmon lies at 1.84 eV, where that polarisation's ε₁ rises through zero and ε₂, with the free electrons' part, is 4.3. With such a loss a zero counts only if its width is under a fifth of its energy, and this one's width is 0.33 eV. By axis, the lowest plasmons are: 1.84 eV along a, 1.85 eV along b and 1.84 eV along c.", "Up to 8 eV, the mean ε₂ of the transitions between bands has local peaks of 16 at 2.6 eV and 14 at 3.8 eV. For light polarised along c, the ε₂ of the transitions between bands is already over 1 at 0.3 eV, the lowest energy that is looked at, so no onset is given. It is over 1 at the plasmon, so no clear window, in which it would stay under 1, opens there.", "Between 0.5 and 5 eV, a small sphere of it in water absorbs with its most prominent peak at 1.71 eV, where its cross-section for each volume is 49 μm² per μm³ and ε is −3.8 + 3.6i for the polarisation that absorbs most. By 5 eV that cross-section has risen further, to 64. The sphere's plasmon needs ε₁ near −3.5 and a small ε₂.", "From 7.59 eV to 7.74 eV, ε₁ is negative for one polarisation and positive for another. But to count as hyperbolic it has to be larger in size than ε₂ in both, and no such range is 0.05 eV wide. Within that stretch it comes nearest at 7.64 eV, where ε is 0.88 + 11i along a, −0.95 + 12i along b and 0.00 + 11i along c."]}, "run_times": {"this_property": ["r²SCAN single point with independent-particle optics (12 atoms, 420 k-points, 210-point k-mesh for the optics, 171 bands, k·p interpolation between the k-points): 4.1 min on 4 vCPUs (AMD EPYC)."]}}